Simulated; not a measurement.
{"formula": "Ta12O29", "space_group": "C2/m", "property": "surface energy and work function", "of": {"face": "(1 0 0)", "termination": "half a plane of O, with Ta at 0.59 Å, O (out of TaO) at 1.18 Å, half a plane of O at 1.59 Å, Ta (out of TaO) at 2.10 Å, O at 2.21 Å, O at 2.76 Å, half a plane of O at 3.19 Å and Ta at 3.60 Å beneath it as cut"}, "method": {"name": "r²SCAN on a slab", "program": "dft", "known_error": "In our r²SCAN tests, work functions were 0.2 eV too low on average and up to 0.7 (37 faces of 16 crystals), and five elements' mean surface energies within 21% of measurement; compounds' are untested."}, "notes": ["The surface stress is rough: in our test on one face of a metal, it went from 0.8 to 1.9 N/m with the mesh and the thickness.", "The cut isn't flat, but goes round some atoms.", "The cut breaks 20.0 Ta–O (2.22 to 2.41 Å) bonds per nm², for the two new faces together.", "The slab is bare and stoichiometric. A learned potential (PET-OMat) chose its cut and starting positions, from which r²SCAN relaxed it. A reconstruction may have been missed, and no other thickness was tried.", "The values leave out spin–orbit coupling."], "values": {"surface_energy_J_per_m2": 1.18, "work_function_eV": 3.05, "tensile_surface_stress_averaged_over_directions_N_per_m": 6.3, "outer_atoms_move_out_from_slab_middle_A": {"O": -0.02}}, "structure": {"cell": {"a": 20.686, "b": 3.841, "c": 15.647, "beta": 113.09}, "sites": [["Ta", "4i", 0.0391, 0, 0.1318], ["Ta", "4i", 0.0677, 0, 0.6], ["Ta", "4i", 0.12, 0, 0.4034], ["Ta", "4i", 0.1452, 0, 0.8699], ["Ta", "4i", 0.2243, 0, 0.1344], ["Ta", "4i", 0.3037, 0, 0.4024], ["O", "2a", 0, 0, 0], ["O", "4i", 0.0316, 0, 0.4387], ["O", "4i", 0.0556, 0, 0.8648], ["O", "4i", 0.0766, 0, 0.2808], ["O", "4i", 0.1019, 0, 0.7246], ["O", "4i", 0.1383, 0, 0.1421], ["O", "4i", 0.1655, 0, 0.5709], ["O", "4i", 0.1894, 0, 0.0016], ["O", "4i", 0.2184, 0, 0.416], ["O", "4i", 0.249, 0, 0.8593], ["O", "4i", 0.2724, 0, 0.2768], ["O", "4i", 0.333, 0, 0.1385], ["O", "4i", 0.3667, 0, 0.5564], ["O", "4i", 0.4152, 0, 0.4156], ["O", "4i", 0.4557, 0, 0.854]], "relaxed_in": "r²SCAN", "starting_structure": "a guess, made by putting other elements into another crystal's structure, and relaxing or resizing it with learned potentials", "slab": {"atoms": 82, "thickness_A": 19.0, "surface_cell": {"a": 3.84, "b": 15.65, "gamma": 90.0}}}, "ground_state": {"method": "r²SCAN", "program": "dft", "energy_above_hull_meV_per_atom": 19, "magnetic_order": "none"}, "notes_on_the_results": {"notes": ["The remaining notes are on the crystal's structure and ground state.", "The ground state's Fermi level lies about 0.8 eV above a gap of about 2.5 eV, with 2 electrons between them for every 41 atoms."]}, "run_times": {"this_property": ["The learned potential PET-OMat, first guess at the structure, which DFT may not use (41 atoms): 12 s on 4 vCPUs (Intel Xeon).", "The learned potential PET-OMat, screening and relaxations of candidate slabs, 4 runs: from 2.0 min (at most 112 atoms, 1 face) to 15 min (at most 200 atoms, 7 faces) on 16 vCPUs (AMD EPYC), summing to 30 min.", "r²SCAN relaxation in a fixed cell, 3 runs (cell with vacuum): from 83 s (41 atoms, 40 k-points, 6 steps) to 3.4 min (82 atoms, 30 k-points, 12 steps) on 16 vCPUs (AMD EPYC), summing to 7.2 min.", "r²SCAN single point, 6 runs: from 57 s (41 atoms, 90 k-points, cell with vacuum) to 2.6 min (82 atoms, 60 k-points, cell with vacuum) on 16 vCPUs (AMD EPYC), summing to 12 min.", "Together these used 13 vCPU-hours.", "These runs were for 3 cuts of its faces together."]}}